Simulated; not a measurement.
{"title": "GeH₄(g) → GeH₃* + H*, at the two atoms of one dimer (bare Si and bare C) on Si(001)-2×1", "sort": "dissociative adsorption", "process": "epitaxy on Si from the vapour, or its doping, pretreatment or contamination", "equation": "GeH₄(g) → GeH₃* + H*", "surface": "Si(001)-2×1: rows of dimers, eight to a cell. It is clean. The site is the two atoms of one dimer (Si and C), which are bare. In the equation, * marks a group on the surface.", "molecules": ["germane"], "series": [{"series": "dissociative adsorption, as the site's atoms change (reaction: GeH₄(g) → GeH₃* + H*; crystal: Si; face: (001)-2×1; cover of the other sites: none; site: the two atoms of one dimer)", "what_changes": "the site's atoms", "here": "at the two atoms of one dimer (bare Si and bare C)"}, {"series": "dissociative adsorption, as the reaction changes (crystal: Si; face: (001)-2×1; cover of the other sites: none; at the two atoms of one dimer (bare Si and bare C))", "what_changes": "the reaction", "here": "GeH₄(g) → GeH₃* + H*"}], "method": {"slab": "The slab has 7 atomic layers, and was built at the bulk's r²SCAN+rVV10 lattice constants. Its lowest two layers are held, as is the underside's ending of H. The top's reconstruction and cover were chosen, and weren't tested against others. For this record DFT relaxed all but the 64 held atoms of the slab's 144 (Si₁₁₁CH₃₂), in a periodic cell of 15.37 by 15.37 Å at 90° (2.36 nm²) that is 25 Å high.", "dft": "Plane-wave PAW DFT in our DFT code, with a cutoff of 510 eV (around which the plane waves fade out), the single k-point (0.25, 0.25), Gaussian smearing of 0.02 eV and a dipole correction. Each gas is one molecule in a box, at the same cutoff. Structures were converged on r²SCAN+rVV10's own forces, to 0.03 eV/Å unless a doubt says otherwise, by our optimiser, in which a learned potential only chooses the next point. Each energy is then a single point with a search for lower electronic states, magnetic ones included. The values in HSE06-D3(BJ), rev-vdW-DF2 and RPBE are such single points on r²SCAN+rVV10's structures, and not those methods' own minima or saddles. RPBE has no dispersion term, so can put a state that dispersion binds, as it does a large adsorbed molecule, far too high.", "search": "Paths were searched with the potential PET-MAD (PET-MAD-S 1.6, learned from r²SCAN without spin), with D3(BJ) added. From 2 choices of reacting atoms it relaxed 288 poses with the bonds half made, tried to climb from 11 of them to saddles, and drove the bonds from 30 other starts, and found 30 paths, repeats included. The choices were of these sorts: GeH₃ goes to the Si atom and H to the C atom; GeH₃ goes to the C atom and H to the Si atom. Some of those tries were on this slab with its other bare atoms of group IV capped by H, since the potential can let them catch the fragments. A saddle from there was only a first guess on the bare slab. 5 of the lowest paths were then tried in DFT. The record gives one that runs downhill from the gas if there is one, and otherwise the lowest, preferring those without side reactions. Each saddle has a negative curvature in DFT, and was followed down on both sides. A lower path, or another reaction altogether, may exist. Any barrier between the gas and the path's start wasn't searched for in DFT.", "zero_point_terms": "They are harmonic, from the vibrations of 11 atoms at and around the reacting bonds, with all the others held. Each is for r²SCAN+rVV10's own states, and needn't suit a method whose value is between others.", "warnings": "The optimiser's points go through the program's interface for dynamics, which can warn of a trajectory's energy whenever the search jumps to an unrelated structure. A real change of electronic state at a given structure shows against its single point, and is then listed as a doubt."}, "known_errors": ["This sort of step missed our check against measurements. Against 3 measured activation energies of hydrides' and HCl's sticking on Si(001) and Ge(001), with zero-point terms added and the lowest of our mechanisms for each, r²SCAN+rVV10 was off by 0.33 eV on average (98% of their mean size), and too low in each. On the same structures the error was 0.26 eV (77%) in HSE06-D3(BJ), 0.21 eV (62%) in rev-vdW-DF2, 0.19 eV (57%) in RPBE. An apparent activation energy of sticking is only a rough measure of the saddle's energy from the gas.", "In 94 random steps of this kind, a second search with two to four times the tries found a path more than 0.1 eV lower, or one with no barrier, in 6, where barriers averaged 1.0 eV. Six slower ones hadn't ended, and neither search can find a mechanism that wasn't among its routes.", "On our structures, mostly of non-metals, VASP's single points repeated 133 of r²SCAN+rVV10's barriers to 0.008 eV on average (1% of their mean size), and 159 reaction energies to 0.012 eV (1%). A finer k-mesh moved such values by under 0.01 eV on average (under 1%), and by 0.17 eV at most.", "Energies are electronic ones, extrapolated to no smearing, with no zero-point, thermal or entropy terms and no spin–orbit coupling. They hold for this slab and coverage, and the slab's size wasn't varied for this case."], "doubts": ["Some of these results are doubtful; see the notes after them."], "reacting_bonds": {"site_and_mechanism": "GeH₃ goes to the C atom and H to the Si atom", "bonds_to_form": ["Ge145–C12", "H146–Si11"], "bonds_to_break": ["Ge145–H146"]}, "outcome": "One saddle was found on the path.", "values": [{"quantity": "barrier", "definition": "The energy of the saddle less that of the adsorbed complex. The path itself starts 0.11 eV above the latter, and no barrier between those two was calculated.", "eV": {"r²SCAN+rVV10": 0.32, "HSE06-D3(BJ)": 0.26, "rev-vdW-DF2": 0.36, "RPBE": 0.35}, "agreement": "The slab's 3 methods with dispersion span 0.10 eV, or 31% of r²SCAN+rVV10's value.", "zero_point_term_to_add_eV": {"r²SCAN+rVV10": 0.0}}, {"quantity": "saddle's energy from the gas", "definition": "The energy of the saddle less that of the reactants apart. It's negative where the saddle lies below the gas's level.", "eV": {"r²SCAN+rVV10": -0.12, "HSE06-D3(BJ)": -0.28, "rev-vdW-DF2": -0.04, "RPBE": 0.4}, "agreement": "The slab's 3 methods with dispersion agree on the sign, and span 0.24 eV, or 200% of r²SCAN+rVV10's value. RPBE, without dispersion, has the opposite sign to r²SCAN+rVV10.", "zero_point_term_to_add_eV": {"r²SCAN+rVV10": 0.02}}, {"quantity": "reverse barrier", "definition": "The energy of the saddle less that of the path's end.", "eV": {"r²SCAN+rVV10": 1.92, "HSE06-D3(BJ)": 1.97, "rev-vdW-DF2": 1.84, "RPBE": 1.75}, "agreement": "The slab's 3 methods with dispersion span 0.13 eV, or 7% of r²SCAN+rVV10's value.", "zero_point_term_to_add_eV": {"r²SCAN+rVV10": -0.05}}, {"quantity": "largest rise", "definition": "Each method's own largest rise from one state to a later one, between the reactants and the products, among the states that it calculated. In r²SCAN+rVV10 it's from the adsorbed complex to the saddle.", "eV": {"r²SCAN+rVV10": 0.32, "HSE06-D3(BJ)": 0.26, "rev-vdW-DF2": 0.36, "RPBE": 0.4}, "agreement": "The slab's 3 methods with dispersion span 0.10 eV, or 31% of r²SCAN+rVV10's value.", "zero_point_term_to_add_eV": {"r²SCAN+rVV10": 0.0}}, {"quantity": "adsorption energy", "definition": "The energy of the adsorbed complex less that of the reactants apart. It's negative where the gas binds, before it reacts. Only places near the reacting sites were searched.", "eV": {"r²SCAN+rVV10": -0.44, "HSE06-D3(BJ)": -0.54, "rev-vdW-DF2": -0.41, "RPBE": 0.04}, "agreement": "The slab's 3 methods with dispersion agree on the sign, and span 0.13 eV, or 30% of r²SCAN+rVV10's value. RPBE, without dispersion, has the opposite sign to r²SCAN+rVV10.", "zero_point_term_to_add_eV": {"r²SCAN+rVV10": 0.01}}, {"quantity": "reaction energy", "definition": "The energy of the path's end less that of the reactants apart. It's negative where the step releases energy. The product is the minimum in which this path ends, and may not be the lowest.", "eV": {"r²SCAN+rVV10": -2.04, "HSE06-D3(BJ)": -2.25, "rev-vdW-DF2": -1.89, "RPBE": -1.36}, "agreement": "The slab's 3 methods with dispersion agree on the sign, and span 0.36 eV, or 18% of r²SCAN+rVV10's value. RPBE, without dispersion, has the same sign as r²SCAN+rVV10.", "zero_point_term_to_add_eV": {"r²SCAN+rVV10": 0.06}}, {"quantity": "reaction energy to the lowest product found", "definition": "The same equation's energy, to the lowest product of a separate search over sites and conformers, which a learned potential proposed and DFT relaxed. No path to that product was calculated. This case's series take this value. Its route or site, before it relaxed: GeH₃ goes to the Si atom and H to the C atom. In it Si11 is bonded to C12, Ge145, Si23 and Si27; C12 is bonded to H146, Si24, Si28 and Si11; Ge145 is bonded to H148, H147, H149 and Si11; H146 is bonded to C12.", "eV": {"r²SCAN+rVV10": -2.51, "HSE06-D3(BJ)": -2.69, "rev-vdW-DF2": -2.32, "RPBE": -1.96}, "agreement": "The slab's 3 methods with dispersion agree on the sign, and span 0.37 eV, or 15% of r²SCAN+rVV10's value. RPBE, without dispersion, has the same sign as r²SCAN+rVV10."}], "rate_constants": {"about": "log₁₀ of rates in s⁻¹ over one saddle at one site, by harmonic transition-state theory. Each takes its method's energies, and r²SCAN+rVV10's quantum vibrations of the atoms that the zero-point terms cover, with those under 50 cm⁻¹ raised to that. The spread is that of the methods with dispersion. It isn't the whole error, since tunnelling, other paths, anharmonic motion and the other atoms' entropy are left out. None is given where a barrier is too low for the theory, or from a molecule that the method binds by under 3kT. They haven't been checked against measurements, and aren't rates of growth or etching.", "tables": [{"of": "From the gas over the saddle. It's for a free site and an ideal gas at 1 Torr, and holds while adsorbed molecules mostly desorb again. None is given where they would mostly fill the site.", "rates": [{"celsius": 400, "log10_per_second": {"r²SCAN+rVV10": 3.0, "HSE06-D3(BJ)": 4.2, "rev-vdW-DF2": 2.4, "RPBE": -0.9}, "spread_in_decades": 1.8}, {"celsius": 600, "log10_per_second": {"r²SCAN+rVV10": 2.9, "HSE06-D3(BJ)": 3.9, "rev-vdW-DF2": 2.5, "RPBE": -0.1}, "spread_in_decades": 1.4}, {"celsius": 800, "log10_per_second": {"r²SCAN+rVV10": 3.0, "HSE06-D3(BJ)": 3.7, "rev-vdW-DF2": 2.6, "RPBE": 0.5}, "spread_in_decades": 1.1}, {"celsius": 1000, "log10_per_second": {"r²SCAN+rVV10": 3.0, "HSE06-D3(BJ)": 3.6, "rev-vdW-DF2": 2.7, "RPBE": 0.9}, "spread_in_decades": 0.9}]}, {"of": "From the adsorbed complex over the saddle. The molecule can desorb instead, so this doesn't rank gases by how readily they react.", "rates": [{"celsius": 400, "log10_per_second": {"r²SCAN+rVV10": 9.0, "HSE06-D3(BJ)": 9.5, "rev-vdW-DF2": 8.7, "RPBE": null}, "spread_in_decades": 0.8}, {"celsius": 600, "log10_per_second": {"r²SCAN+rVV10": 9.5, "HSE06-D3(BJ)": 9.9, "rev-vdW-DF2": 9.3, "RPBE": null}, "spread_in_decades": 0.6}, {"celsius": 800, "log10_per_second": {"r²SCAN+rVV10": 9.8, "HSE06-D3(BJ)": 10.1, "rev-vdW-DF2": 9.6, "RPBE": null}, "spread_in_decades": 0.5}, {"celsius": 1000, "log10_per_second": {"r²SCAN+rVV10": 10.1, "HSE06-D3(BJ)": 10.3, "rev-vdW-DF2": 9.9, "RPBE": null}, "spread_in_decades": 0.4}]}, {"of": "Backwards from the path's end over the saddle.", "rates": [{"celsius": 400, "log10_per_second": {"r²SCAN+rVV10": -1.5, "HSE06-D3(BJ)": -1.9, "rev-vdW-DF2": -1.0, "RPBE": -0.3}, "spread_in_decades": 0.9}, {"celsius": 600, "log10_per_second": {"r²SCAN+rVV10": 1.7, "HSE06-D3(BJ)": 1.5, "rev-vdW-DF2": 2.2, "RPBE": 2.7}, "spread_in_decades": 0.7}, {"celsius": 800, "log10_per_second": {"r²SCAN+rVV10": 3.8, "HSE06-D3(BJ)": 3.5, "rev-vdW-DF2": 4.1, "RPBE": 4.6}, "spread_in_decades": 0.6}, {"celsius": 1000, "log10_per_second": {"r²SCAN+rVV10": 5.2, "HSE06-D3(BJ)": 5.0, "rev-vdW-DF2": 5.5, "RPBE": 5.8}, "spread_in_decades": 0.5}]}]}, "notes": ["HSE06-D3(BJ)'s values are less sure, since the program warned of the surface before the step, the saddle, the path's end and the adsorbed complex (dispersion reference change)."], "states": {"about": "All of these are r²SCAN+rVV10's, unless a key names another method. An atom's number is its place in the cell, and a bonded neighbour is any atom within about 1.3 times the sum of the covalent radii, which at a saddle can be a mere contact. Energies count from the surface before the step, with any arriving gas far away. An imaginary wavenumber is from DFT's curvature along a direction that the optimiser's model gave, so its size is a lower limit. Stiff vibrations are the harmonic ones above 1300 cm⁻¹, of the atoms around the reacting bonds alone. Bader's charges are left out where their basins were doubtful, and on a slab with covalent bonds between like atoms, where their signs can mislead. Löwdin's are on another scale, and are too positive by the electrons that their orbitals miss, as their mean shows. A slab's gap and edges are those of the whole thin slab at its k-points, surface states and underside included, so they aren't the material's own. Those points omit Γ, so they can overstate even the slab's gap, and serve only to compare states. Where a molecule has no bound empty level, its LUMO is a state of its box. The dipole is the whole cell's, and is positive where its positive end is on top.", "in_order": [{"state": "the surface before the step", "is": "a minimum", "bonded_neighbours_Å": {"Si11": "C12 1.80, Si27 2.35, Si23 2.35", "C12": "Si11 1.80, Si24 1.87, Si28 1.87"}, "loewdin_charges_e": {"Si11": 0.49, "C12": -0.85, "mean of all atoms": 0.04}, "gap_eV": {"r²SCAN+rVV10": 0.55, "HSE06-D3(BJ)": 0.94}, "band_edges_from_the_vacuum_eV": {"r²SCAN+rVV10": {"highest_filled": -5.27, "lowest_empty": -4.72}, "HSE06-D3(BJ)": {"highest_filled": -5.44, "lowest_empty": -4.5}}, "dipole_e_Å": -0.26}, {"state": "the arriving gas", "is": "a molecule of GeH₄", "lengths_Å": {"Ge145–H146": 1.52}, "stiff_vibrations_per_cm": [2165, 2175, 2176, 2176], "bonded_neighbours_Å": {"Ge145": "H146 1.52, H149 1.52, H148 1.52, H147 1.52", "H146": "Ge145 1.52"}, "loewdin_charges_e": {"Ge145": 0.39, "H146": -0.04, "mean of all atoms": 0.04}, "homo_lumo_gap_eV": {"r²SCAN+rVV10": 8.5, "HSE06-D3(BJ)": 8.66}}, {"state": "the adsorbed complex", "is": "a minimum off the path, the lowest that was found with the gas whole, which may lie at another site", "energy_eV": -0.44, "lengths_Å": {"Ge145–H146": 1.6, "H146–Si9": 1.81, "Ge145–Si9": 3.16}, "stiff_vibrations_per_cm": [1771, 2165, 2195, 2204], "bonded_neighbours_Å": {"Si9": "H146 1.81, Si25 2.35, Si21 2.35, Si10 2.40", "Ge145": "H147 1.52, H148 1.52, H149 1.52, H146 1.60", "H146": "Ge145 1.60, Si9 1.81"}, "loewdin_charges_e": {"Si9": 0.24, "Ge145": 0.51, "H146": -0.06, "mean of all atoms": 0.04}, "gap_eV": {"r²SCAN+rVV10": 0.57, "HSE06-D3(BJ)": 0.96}, "dipole_e_Å": 0.09, "other_bonds_since_the_reactants": "Si9–H146 formed"}, {"state": "the path's start", "is": "a minimum", "energy_eV": -0.33, "lengths_Å": {"Ge145–C12": 3.48, "H146–Si11": 1.87, "Ge145–H146": 1.59}}, {"state": "the saddle", "is": "a saddle", "energy_eV": -0.12, "lengths_Å": {"Ge145–C12": 2.64, "H146–Si11": 1.63, "Ge145–H146": 1.74}, "angles_deg": {"H146–Ge145–C12": 72, "Ge145–H146–Si11": 113}, "imaginary_wavenumber_per_cm": 181, "stiff_vibrations_per_cm": [1593, 2061, 2110, 2164], "bonded_neighbours_Å": {"Si11": "H146 1.63, C12 1.88, Si23 2.38, Si27 2.38, Ge145 2.81", "C12": "Si28 1.86, Si24 1.86, Si11 1.88", "Ge145": "H149 1.52, H148 1.52, H147 1.54, H146 1.74, Si11 2.81", "H146": "Si11 1.63, Ge145 1.74"}, "loewdin_charges_e": {"Si11": 0.53, "C12": -0.93, "Ge145": 0.58, "H146": -0.06, "mean of all atoms": 0.04}, "gap_eV": {"r²SCAN+rVV10": 0.58, "HSE06-D3(BJ)": 0.95}, "dipole_e_Å": -0.01}, {"state": "the path's end", "is": "a minimum", "energy_eV": -2.04, "lengths_Å": {"Ge145–C12": 2.0, "H146–Si11": 1.49, "Ge145–H146": 3.17}, "stiff_vibrations_per_cm": [2098, 2107, 2153, 2169], "bonded_neighbours_Å": {"Si11": "H146 1.49, C12 1.99, Si27 2.39, Si23 2.39", "C12": "Si28 1.94, Si24 1.94, Si11 1.99, Ge145 2.00", "Ge145": "H147 1.52, H149 1.53, H148 1.53, C12 2.00", "H146": "Si11 1.49"}, "loewdin_charges_e": {"Si11": 0.42, "C12": -0.84, "Ge145": 0.52, "H146": -0.06, "mean of all atoms": 0.04}, "gap_eV": {"r²SCAN+rVV10": 0.6, "HSE06-D3(BJ)": 0.98}, "dipole_e_Å": -0.19}]}, "structures": {"about": "Positions in Å of the reacting groups and the atoms that hold them, with the vacuum along +z. The slab is periodic in its plane, so two bonded atoms may be printed a cell apart. The minima and saddles are r²SCAN+rVV10's.", "the path's start": "Si11 8.87 7.69 14.48; C12 10.69 7.69 14.38; Si23 7.87 5.66 13.78; Si24 11.36 6.06 13.78; Si27 7.87 9.72 13.78; Si28 11.36 9.31 13.78; Ge145 9.35 7.69 17.59; H146 8.42 7.69 16.30; H147 8.40 7.69 18.77; H148 10.17 6.42 17.48; H149 10.17 8.95 17.48", "the saddle": "Si11 8.85 7.69 14.56; C12 10.73 7.69 14.45; Si23 7.86 5.67 13.78; Si24 11.36 6.07 13.77; Si27 7.86 9.70 13.78; Si28 11.36 9.30 13.77; Ge145 10.19 7.68 17.03; H146 8.68 7.69 16.18; H147 9.32 7.68 18.31; H148 10.92 6.35 16.96; H149 10.93 9.01 16.97", "the path's end": "Si11 8.82 7.69 14.84; C12 10.80 7.69 14.60; Si23 7.88 5.75 13.80; Si24 11.32 6.05 13.71; Si27 7.88 9.62 13.80; Si28 11.32 9.33 13.71; Ge145 11.76 7.68 16.36; H146 8.59 7.69 16.31; H147 10.78 7.62 17.52; H148 12.70 6.47 16.40; H149 12.61 8.96 16.46"}, "notes_on_the_results": {"doubts": ["The program warned of the lowest product in HSE06-D3(BJ) (dispersion reference change)."]}, "run_times": ["relaxations with the learned potential PET-MAD and D3(BJ) (144 atoms): 65 s on 8 vCPUs (AMD EPYC).", "r²SCAN+rVV10 relaxation in our DFT code, with the learned potential PET-MAD choosing the steps, 11 runs (144 to 149 atoms): 91 to 274 s each on 16 vCPUs (AMD EPYC, Intel Xeon, Intel Xeon 6975P-C).", "r²SCAN+rVV10 single point in our DFT code, with a search for lower electronic states, 14 runs (144 to 149 atoms): 153 to 343 s each on 16 vCPUs (AMD EPYC, Intel Xeon, Intel Xeon 6975P-C).", "search for the step's paths with the learned potential PET-MAD and D3(BJ), 3 runs (149 to 163 atoms): 749 to 3,261 s each on 16 vCPUs (AMD EPYC, Intel Xeon).", "r²SCAN+rVV10 relaxation of a molecule in our DFT code, with the learned potential PET-MAD choosing the steps (5 atoms): 18 s on 8 vCPUs (AMD EPYC).", "r²SCAN+rVV10 single point of a molecule in our DFT code, with a search for lower electronic states (5 atoms): 19 s on 8 vCPUs (AMD EPYC).", "r²SCAN+rVV10 search for saddles and their ends in our DFT code, with the learned potential PET-MAD choosing the steps (149 atoms): 1,522 s on 16 vCPUs (AMD EPYC).", "rev-vdW-DF2 single point of a molecule in our DFT code, with a search for lower electronic states (5 atoms): 11 s on 8 vCPUs (AMD EPYC).", "RPBE single point of a molecule in our DFT code, with a search for lower electronic states (5 atoms): 6 s on 8 vCPUs (AMD EPYC).", "HSE06-D3(BJ) single point of a molecule in our DFT code, with a search for lower electronic states (5 atoms): 16 s on 8 vCPUs (AMD EPYC).", "rev-vdW-DF2 single point in our DFT code, with a search for lower electronic states, 2 runs (144 to 149 atoms): 104 to 448 s each on 16 vCPUs (AMD EPYC, Intel Xeon).", "RPBE single point in our DFT code, with a search for lower electronic states, 2 runs (144 to 149 atoms): 79 to 134 s each on 16 vCPUs (AMD EPYC).", "HSE06-D3(BJ) single point in our DFT code, with a search for lower electronic states (144 atoms): 20 s on one H200.", "rev-vdW-DF2 single points on 3 structures in our DFT code, with a search for lower electronic states (149 atoms): 286 s on 16 vCPUs (AMD EPYC).", "RPBE single points on 3 structures in our DFT code, with a search for lower electronic states (149 atoms): 249 s on 16 vCPUs (Intel Xeon).", "HSE06-D3(BJ) single points on 3 structures in our DFT code, with a search for lower electronic states (149 atoms): 61 s on one H200.", "r²SCAN+rVV10 force constants by finite differences in our DFT code, 4 runs (144 to 149 atoms): 533 to 1,824 s each on 16 vCPUs (AMD EPYC, Intel Xeon).", "r²SCAN+rVV10 force constants by finite differences in our DFT code (5 atoms): 53 s on 8 vCPUs (AMD EPYC).", "search for the lowest product with the learned potential PET-MAD and D3(BJ) (149 atoms): 297 s on 16 vCPUs (Intel Xeon).", "HSE06-D3(BJ) single point in our DFT code, with a search for lower electronic states (149 atoms): 1,198 s on 16 vCPUs (Intel Xeon)."]}